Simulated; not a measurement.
{"formula": "K2SrNpBr8", "space_group": "P2/m", "property": "effective masses", "method": {"name": "r²SCAN+rVV10 without spin–orbit coupling or phonons, as the bare bands' conductivity masses, averaged over each edge's carriers at 300 K", "program": "The DFT code and BoltzTraP2 26.3.1"}, "notes": ["A carrier's mass is the harmonic mean over directions.", "The distance to the next band is the least at one k-point, among the states within 0.1 eV of the edge.", "A density-of-states mass is that of one band with both spins which would hold as many carriers.", "The moments are held in their order, which a real crystal may have lost at 300 K. Another order, even of nearly the same energy, can halve or double a heavy mass.", "Values are capped at 50 mₑ. A heavier mass is only rough, and the interpolation's noise can make it far too light.", "In reality an actinide's 5f bands are much changed by spin–orbit coupling and by correlation, which are left out, so the figures for any edge that is made of them are only a rough guide.", "Coordinates of k are in the reciprocal axes of the conventional cell.", "The remaining notes are on the crystal's structure and ground state.", "A partly filled 5f shell has several states in r²SCAN, and a calculation can end in one that is up to 0.1 eV per atom above the lowest, with another gap and another ranking of the magnetic orders.", "The ground state's moments on neptunium are the spins alone, without the orbital moments that spin–orbit coupling brings. The real moments on neptunium, and their order, may be quite different, or they may vanish.", "r²SCAN puts the filled 5f levels of neptunium too high and the empty ones too low, so the real gap may be much wider than r²SCAN's, as it was by 1.5 to 2 eV in our tests of three dioxides.", "r²SCAN+rVV10 can choose the wrong magnetic order, or give one to a crystal that really has none."], "caution": "Some of these results are doubtful; see the notes after them.", "values": {"electron_mass_mₑ": 19, "electron_masses_by_direction_mₑ": {"along b": 7.9, "at 13° from [101]": 44, "at 5° from [10−1]": "over 50"}, "electron_density_of_states_mass_mₑ": 8.0, "effective_density_of_conduction_states_at_300_K_per_cm3": 5.6e+20, "conduction_bottom_at": "zone-boundary point k = (0, 0.5, 0)", "distance_to_the_next_conduction_band_of_its_spin_eV": 0.0, "distance_to_the_conduction_bottom_of_the_other_spin_eV": 0.63, "hole_mass_mₑ": 21, "hole_masses_by_direction_mₑ": {"at 18° from the normal to the ab plane": 13, "at 18° from a": 18, "along b": "over 50"}, "hole_density_of_states_mass_mₑ": 10, "effective_density_of_valence_states_at_300_K_per_cm3": 8.4e+20, "valence_top_at": "zone-boundary point k = (0.5, 0, 0)", "distance_to_the_next_valence_band_of_its_spin_eV": 0.14, "distance_to_the_valence_top_of_the_other_spin_eV": 0.01}, "structure": {"cell": {"a": 6.614, "b": 9.052, "c": 7.597, "beta": 90.42}, "sites": [["K", "2i", 0, 0.2491, 0], ["Sr", "1g", 0.5, 0, 0.5], ["Np", "1h", 0.5, 0.5, 0.5], ["Br", "2m", 0.2511, 0, 0.1817], ["Br", "2n", 0.2854, 0.5, 0.1896], ["Br", "4o", 0.2541, 0.2767, 0.6305]], "relaxed_in": "r²SCAN+rVV10", "starting_structure": "a calculated one from the Alexandria database"}, "ground_state": {"method": "r²SCAN+rVV10", "program": "dft", "energy_above_hull_meV_per_atom": 89, "magnetic_order": "ferromagnetic", "kind_of_order_is_decided_in_this_method": false}, "notes_on_the_results": {"notes": ["Electrons, whose edge lies at the zone-boundary point k = (0, 0.5, 0): 7.87 mₑ along b, 44.0 at 13° from [101] and 120 at 5° from [10−1], with a harmonic mean of 18.9. Their density-of-states mass, that of one band with both spins which would hold as many carriers as all their valleys do, is 7.95 mₑ. At the edge's own wavevector, the next band of its spin lies 0.13 eV higher. Among the states within 0.1 eV of the edge, that vertical distance falls to zero. The other spin's edge lies about 0.63 eV higher.", "Holes, whose edge lies at the zone-boundary point k = (0.5, 0, 0): 13.2 mₑ at 18° from the normal to the ab plane, 17.8 at 18° from a and 78 along b, with a harmonic mean of 20.7. Their density-of-states mass, that of one band with both spins which would hold as many carriers as all their valleys do, is 10.4 mₑ. At the edge's own wavevector, the next band of its spin lies 0.21 eV lower. Among the states within 0.1 eV of the edge, that vertical distance falls to about 0.14 eV. The other spin's edge lies about 0.01 eV lower.", "The gap of these bands, 1.39 eV, is well under HSE06's, 2.41, so their edges may be other states than the real ones, or have other shapes.", "The remaining notes are on the crystal's structure and ground state.", "The magnetic order is undecided, since the lowest states are too close to rank with confidence."], "on_the_method": {"known_error": "We have no test on magnets or on bands as narrow as its electrons' and holes', whose masses depend strongly on the functional, and whose real carriers often hop as small polarons."}}, "run_times": {"this_property": ["r²SCAN+rVV10 single point with band energies, 4 runs (12 atoms, 96 k-points, spin-polarised): from 36 s (bands at 40 k-points) to 2.6 min (bands at 320 k-points) on 16 vCPUs, summing to 6.9 min.", "BoltzTraP2, band interpolation and Boltzmann transport (12 atoms, 17 bands, 235 irreducible k-points): 4 s on 4 vCPUs (AMD EPYC).", "Together these used 1.8 vCPU-hours."]}}